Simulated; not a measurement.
{"formula": "BaGdFe2O5", "space_group": "Pmma", "property": "lattice thermal conductivity", "of": {"temperature_K": 600}, "method": {"name": "the phonons' Boltzmann equation with three-phonon, four-phonon and isotope scattering but none by spins, and wave-like tunnelling between branches, on forces from r²SCAN+U", "program": "The DFT code, phono3py 4.13 and FourPhonon 1.3, with our own scripts for the force constants", "known_error": "In our tests near 300 K, some in PBEsol, crystals that were too anharmonic for this method or had imaginary modes came out at 0.3 to 4 times the measured value."}, "notes": ["An element's sites are numbered in the order in which the structure lists them.", "Wavevectors q are in the reciprocal axes of the conventional cell.", "The remaining notes are on the crystal's structure and ground state.", "In our tests on oxides, the gap in r²SCAN with a U missed measured ones by 0.5 eV on average, and was about as often too wide as too narrow.", "r²SCAN+U can choose the wrong magnetic order, or give one to a crystal that really has none."], "caution": "Some of these results are doubtful; see the notes after them.", "structure": {"cell": {"a": 8.117, "b": 3.861, "c": 7.597}, "sites": [["Ba", "2a", 0, 0, 0], ["Gd", "2c", 0, 0, 0.5], ["Fe", "2f", 0.25, 0.5, 0.2529], ["Fe", "2f", 0.25, 0.5, 0.7326], ["O", "2e", 0.25, 0, 0.3114], ["O", "2e", 0.25, 0, 0.6811], ["O", "2f", 0.25, 0.5, 0.0046], ["O", "4j", 0.0131, 0.5, 0.3087]], "relaxed_in": "r²SCAN+U (U = 2.5 eV on Fe)", "starting_structure": "a measured one from the Crystallography Open Database"}, "values": {"conductivity_W_per_m_K": null}, "ground_state": {"method": "r²SCAN+U", "program": "dft", "energy_above_hull_meV_per_atom": 12, "magnetic_order": "antiferromagnetic"}, "notes_on_the_results": {"notes": ["The conductivity isn't settled, since at 600 K the calculated widths of its phonons are on average 9.4% of their frequencies, and we trust this perturbation theory only up to 8%. The fitted force constants give no imaginary phonon.", "The solution itself came to 1.97 W/(m K), as a mean over directions. That and the figures below may be far off, and count as no values. In our tests, crystals that were too anharmonic mostly came out at 0.4 to 0.9 times their measured conductivities, but CuI at 4 times. The force constants were fitted to the forces in 40 randomly displaced supercells, with Born charges found by perturbation theory with PBEsol+U, on the crystal as relaxed in that, with a U of 3.5 eV on Fe.", "By direction, the solution came to 1.85 W/(m K) along a, 2.37 along b and 1.69 along c.", "The forces are those of the antiferromagnetic state that was calculated, at 0 K. Its spins or orbitals then have less symmetry than the crystal, so the fit averages the force constants over their domains, and misses the harmonic forces by 0.5%. Heat that the spins carry is left out, and so is their scattering of phonons. That scattering would lower the lattice's part, above all where the spins are disordered. In our test at 300 K, MnF₂, MnO and MnTe, and NiO and Fe₂O₃ with a U, came out at 0.7 to 1.4 times their measured conductivities, but Cr₂O₃ at 3.4 times.", "The heat capacity is 2.98 MJ/(m³ K). In displacements as large as classical thermal motion's, the cubic forces are 25% of the harmonic ones. The strongest bonds set that figure, which says little of a loosely held atom. Over all the modes, most of which carry little heat, the phonons' widths are on average 9.4% of their frequencies. Four-phonon collisions make 16% of the scattering of those that carry the heat.", "Half of the heat is carried by phonons below 56 cm⁻¹, and nine tenths below 360, in a spectrum that reaches 673. Half is carried by free paths of over 7.4 nm, in modes that hold 0.91% of the heat capacity. Half is carried by phonons that are faster than 2.5 km/s, and half by those that live longer than 2.8 ps. These medians follow whichever modes still carry the heat, so more scattering can raise them.", "By frequency, in steps of 50 cm⁻¹ from zero, the shares of the heat are 39, 28, 7, 6, 5, 3, 2, 1, 2 and 3%, with 4% above 500. By branch, counted from the lowest at each wavevector, the first 6 carry 18, 24, 15, 3, 2 and 2%, and the other 48 together 36%.", "These are the 8 modes with the largest shares of the heat on this mesh of 385 wavevectors, each with its number of equivalent wavevectors, its frequency, speed and lifetime, and their joint share: branch 3 at q = (0, 0, 1/7), ×2, 33 cm⁻¹, 5.2 km/s, 12 ps, 3.3%; branch 3 at q = (1/5, 0, 1/7), ×4, 54 cm⁻¹, 4.9 km/s, 5.9 ps, 3.2%; branch 2 at q = (1/5, 0, 0), ×2, 32 cm⁻¹, 3.6 km/s, 14 ps, 2.7%; branch 2 at q = (0, 1/11, 0), ×2, 31 cm⁻¹, 3.7 km/s, 13 ps, 2.5%; branch 2 at q = (1/5, 0, 1/7), ×4, 35 cm⁻¹, 3.3 km/s, 9.8 ps, 2.5%; branch 3 at q = (0, 1/11, 1/7), ×4, 54 cm⁻¹, 5.0 km/s, 4.4 ps, 2.5%; branch 2 at q = (0, 1/11, 1/7), ×4, 35 cm⁻¹, 3.4 km/s, 9.2 ps, 2.3%; branch 2 at q = (1/5, 1/11, 1/7), ×8, 38 cm⁻¹, 3.0 km/s, 6.2 ps, 2.2%. The modes nearest Γ also stand for the longer waves that the mesh misses, so their shares, and those of the lowest frequencies, depend on the mesh. The four-phonon rates are sampled at random, so the lifetime and share of a mode that is scattered mostly that way can be far off.", "It would be 16% higher without four-phonon scattering, the same with one isotope of each element, and the same by relaxation times. Tunnelling between modes gives 35% of it, or 0.68 W/(m K), which is left out of the shares of the heat above. Our own correction for the longest sound waves, which phono3py's mesh samples poorly, gives 9% of the conductivity. In grains of 100 nm, whose walls scatter every phonon, it is 1.80 W/(m K), or 91% as much. That includes 0.68 W/(m K) of tunnelling, which was calculated again with the walls' scattering added to the modes' widths. Of the heat in those grains, tunnelling aside, half is carried below 67 cm⁻¹ and nine tenths below 402, and the lowest three branches carry 51%. With tunnelling, the conductivity within such a grain is 1.67 W/(m K) along a, 2.21 along b and 1.51 along c. Tunnelling isn't calculated again for the mean values without four-phonon scattering and with one isotope of each element, but is held at 0.68 W/(m K).", "By the fitted force constants, the lowest optical mode at Γ is 56 cm⁻¹, with 48% of its kinetic energy on Gd, 22% on O (14% on O4) and 21% on Ba; and the lowest mode of the waves that double the cell, at q = (0, 0, 1/2), is 45 cm⁻¹, moving the atoms mostly along a, with 65% of its kinetic energy on Gd, 21% on Fe (16% on Fe2) and 14% on O. A mode can be low because its atoms are heavy, so these shares needn't show which atom is held most loosely.", "At 600 K its phonons are strongly damped. Heat then also shifts their frequencies, which is left out, and can change the value by a third or more.", "A separate calculation of its harmonic spectrum, by frozen waves, found no imaginary mode at its own wavevectors.", "The remaining notes are on the crystal's structure and ground state.", "The lowest calculated mixture of competing phases rests on the fitted energy of Fe, with which that metal's compounds are usually off by 0.1 eV for each of its atoms, and seldom by over 0.3. Alloys and other metal-rich compounds of Fe are left out in r²SCAN+U, and one of them might lower the mixture."]}, "run_times": {"this_property": ["Drawing of randomly displaced supercells: 3 s on 4 vCPUs (AMD EPYC).", "r²SCAN+U single point, 44 runs (spin-polarised): from 53 s (108 atoms, 4 k-points) to 8.2 min (180 atoms, 2×2×2 k-mesh) on 16 vCPUs (AMD EPYC), summing to 2.4 h.", "PBEsol+U single point, 2 runs (36 atoms, 3×3×3 k-mesh, spin-polarised): 58 to 67 s each on 4 vCPUs (AMD EPYC).", "PBEsol+U search for the lowest filling of the orbitals (36 atoms, 8 k-points, spin-polarised, light settings): 66 s on 16 vCPUs (AMD EPYC).", "PBEsol+U relaxation, 2 runs (36 atoms, spin-polarised): 77 s (3×3×3 k-mesh, 13 steps) and 77 s (96 k-points, 2 steps) on 16 vCPUs (AMD EPYC).", "PBEsol+U single point with band energies, 3 runs (36 atoms, 96 k-points, spin-polarised): from 51 s (bands at 11 k-points) to 84 s (bands at 53 k-points) on 16 vCPUs (AMD EPYC), summing to 3.3 min.", "PBEsol+U DFPT permittivity and Born charges with their ground state (36 atoms, 54 k-points, further k-points of its own for the field's response, spin-polarised): 2.6 min on 16 vCPUs (AMD EPYC).", "phono3py and FourPhonon, phonon Boltzmann transport with three-phonon scattering and randomly sampled four-phonon processes, after a fit of force constants to given forces (18 atoms, 385 three-phonon q-points): 2.9 min on 16 vCPUs (AMD EPYC).", "Together these used 42 vCPU-hours."]}}